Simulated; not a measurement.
{"material": "amorphous SiO₂/largely crystalline HfO₂ with an oxide layer of 75% Sc and 25% La", "family": "dipole layers between amorphous silica and largely crystalline hafnia", "design": {"dopant": "La", "codopant": "Sc", "share": 75}, "added_cations_1e14_per_cm2": {"La": 1.81, "Sc": 5.44}, "method": "Learned potentials made this structure. NEP89 quenched the two films, and PET-MAD relaxed them, and then, with every mass set to 25 u, melted the middle of the stack at 5000 K, held it at 3200 K for 4.5 ps, cooled it to 1400 K in 9 ps and then to 100 K, and relaxed it. r²SCAN at 500 eV (PAW, Γ point, dipole correction) then relaxed it for up to 12 steps, towards 0.12 eV/Å. Atoms tagged 0 stayed where the potentials put them, and those tagged 2 moved as one body. The undoped stacks' and crystalline oxides' values were calculated beforehand in the DFT code, with the same PAW files. A threshold shift is the vacuum step of a blank, which is the same stack with a layer of HfO₂, less this stack's.", "check_against_measurements": "This method missed its check: for six elements, differences between mean shifts were 0.32 V off, where 0.25 was allowed and predicting no change gives 0.44. That supports a large change's direction, and not its size. The other quantities are unchecked. Measured with Sc alone, in other stacks: −0.05 V for a whole film of its oxide, with fixed charge taken out (Adachi et al., ECS Transactions 11(4), 157, 2007).", "limits": "There is no silicon channel, gate metal or fixed charge, and the layer was put at the interface by hand. The potentials have no explicit long-range electrostatics. PET-MAD's energies favour large dipoles more than r²SCAN's do, so it probably exaggerates differences between layers. The slab's free faces can set its gap. The melt's height is fixed by an assumed volume for each oxide, which the added thickness mostly repeats.", "note": "This is one small glass. Its step scatters from glass to glass by 0.6 to 1.2 V, depending on the layer, so only the mean of many is a prediction. A state's shares are as the DFT code divides it among the atoms, and another division would give other shares.", "zero_of_the_shifts": "The blank only adds HfO₂ to HfO₂, which should shift nothing, yet its vacuum step lies 0.26 ± 0.05 V from that of the stack with no layer, for an unknown cause. So the zero of these shifts is unsure by about that much, and those from the blank were mostly more negative than the measured ones.", "threshold_shift_of_all_cells_V": {"mean": -0.344, "standard_error": 0.061, "cells": 128, "mean_from_the_stack_with_no_layer": -0.079}, "r2SCAN": {"vacuum_step_hafnia_less_silica_eV": -1.462, "slab_gap_eV": 4.22, "highest_filled_state_shares": {"O": 0.95, "Si": 0.03, "Hf": 0.0, "Sc": 0.01, "La": 0.01}, "lowest_empty_state_shares": {"O": 0.44, "Si": 0.0, "Hf": 0.54, "Sc": 0.02, "La": 0.0}, "threshold_shift_V": 0.11, "largest_force_left_eV_per_angstrom": 0.103, "dopants": {"La": {"effective_coordination_number": 5.96, "oxygen_bond_angstrom": 2.462, "share_of_its_oxygens_on_Si": 0.64, "share_of_its_oxygens_on_Hf": 0.36}, "Sc": {"effective_coordination_number": 4.94, "oxygen_bond_angstrom": 2.082, "share_of_its_oxygens_on_Si": 0.4, "share_of_its_oxygens_on_Hf": 0.64}}, "Si_O_Si_bridges": 41, "oxygens_on_one_Si": 13, "O_O_bonds": 0}, "structure_from_the_learned_potentials": {"cell_angstrom": [10.5, 10.5, 29.0], "elements": "O O O O Si O O Si O Si O Si O O O O O Si Si O O Si Si Si O Si O O O Si O O O Si Si O O O Si O Si O O Si O Si O O Si O O O O O Si O O O O O O Si O Si Si O O O Si O O Si O O Hf O O O O O Hf O Hf Hf O O O Hf Hf O Hf Hf O O Hf Hf O O O O O O O O O Hf O O Hf Hf O O O O O O O Hf O O O Hf Hf Hf O Hf Hf O O O Hf O O O Hf O O O Hf O Hf O Hf O Sc O O O Sc O Sc O O O O Sc Sc Sc O O O La O La", "tags": "11101010110011101010101001111111010100000111000000000001100111001111000111221212221211212222211111112212122121221211212111211122221221122111212211111111111111111111", "positions_angstrom": [[3.722, 5.247, 11.809], [7.609, 8.352, 9.727], [9.89, 1.879, 12.24], [5.884, 2.443, 5.667], [0.971, 1.753, 11.816], [0.564, 1.267, 5.582], [8.718, 10.392, 10.956], [8.22, 1.629, 8.467], [8.829, 6.141, 9.678], [4.39, 5.119, 10.371], [4.979, 0.571, 7.432], [3.121, 4.092, 7.85], [0.865, 1.184, 14.909], [1.362, 9.429, 10.204], [1.894, 8.039, 12.497], [8.508, 2.124, 5.427], [1.395, 0.182, 12.49], [9.2, 8.319, 6.044], [1.588, 8.116, 9.228], [8.0, 7.351, 5.438], [5.679, 1.032, 9.978], [5.835, 0.018, 8.685], [9.564, 5.766, 13.67], [1.862, 1.843, 8.944], [3.276, 1.653, 5.798], [4.549, 7.665, 9.224], [8.429, 2.18, 9.968], [3.254, 4.973, 9.194], [10.051, 5.586, 12.091], [2.267, 9.328, 11.61], [7.432, 1.69, 12.531], [0.703, 6.903, 9.859], [7.012, 6.582, 7.715], [9.925, 6.599, 10.811], [3.934, 6.487, 6.336], [3.078, 7.848, 9.841], [9.583, 1.3, 7.664], [5.411, 6.386, 5.642], [4.66, 1.943, 6.616], [0.157, 7.94, 5.395], [6.974, 6.236, 6.114], [3.76, 9.846, 11.754], [3.268, 1.939, 9.757], [8.517, 1.435, 11.398], [1.915, 0.639, 7.852], [9.534, 1.0, 6.06], [1.792, 3.168, 7.982], [2.84, 7.321, 5.477], [8.152, 7.243, 8.675], [7.395, 0.229, 8.279], [2.162, 9.77, 5.591], [4.149, 7.168, 7.778], [7.429, 4.682, 5.795], [3.195, 5.057, 6.562], [1.643, 8.293, 5.974], [9.41, 7.968, 11.542], [5.279, 6.482, 10.059], [9.048, 9.944, 5.793], [7.467, 2.858, 7.709], [9.292, 4.393, 14.526], [4.526, 2.194, 12.067], [8.143, 8.906, 11.149], [4.41, 3.12, 7.706], [1.981, 0.748, 6.207], [4.692, 2.249, 10.471], [0.834, 1.697, 10.188], [5.316, 9.068, 9.088], [1.818, 2.873, 12.511], [7.337, 3.072, 6.101], [9.196, 7.953, 7.647], [1.437, 8.235, 7.571], [1.039, 10.248, 14.171], [8.744, 6.439, 17.109], [8.402, 0.615, 17.724], [2.21, 0.497, 23.177], [0.457, 6.896, 23.602], [7.121, 8.269, 15.679], [2.213, 9.744, 21.593], [7.652, 0.088, 14.711], [5.711, 9.751, 21.59], [9.209, 0.498, 23.175], [5.71, 7.224, 21.79], [8.802, 0.374, 19.74], [5.71, 0.501, 23.174], [3.583, 5.801, 18.637], [5.816, 0.831, 18.143], [5.71, 1.974, 21.784], [5.369, 3.657, 15.568], [7.461, 8.338, 22.073], [7.461, 4.455, 23.546], [5.71, 5.75, 23.178], [0.462, 3.083, 22.075], [3.961, 4.454, 23.55], [3.057, 5.196, 14.72], [10.057, 5.125, 16.486], [4.261, 2.081, 18.558], [5.477, 8.696, 17.562], [7.772, 2.101, 19.878], [4.441, 7.728, 14.482], [3.986, 3.339, 20.018], [0.46, 4.453, 23.547], [9.211, 7.219, 21.781], [3.916, 8.29, 19.935], [7.463, 6.898, 23.6], [7.407, 9.316, 19.774], [7.461, 3.088, 22.073], [2.21, 7.216, 21.787], [0.27, 6.38, 14.635], [3.959, 8.336, 22.077], [7.599, 2.505, 17.907], [7.46, 9.705, 23.548], [0.459, 9.703, 23.544], [1.232, 3.815, 16.246], [2.21, 1.966, 21.786], [3.826, 3.496, 17.006], [5.97, 3.667, 18.346], [3.958, 6.896, 23.605], [5.176, 5.041, 19.568], [9.211, 1.969, 21.786], [0.238, 0.768, 19.624], [3.918, 0.525, 19.862], [1.979, 10.371, 19.474], [3.96, 3.087, 22.075], [3.855, 8.921, 16.085], [1.02, 5.949, 17.754], [2.29, 7.45, 18.662], [2.21, 5.747, 23.179], [5.71, 4.502, 21.592], [3.96, 1.646, 23.601], [3.962, 9.705, 23.55], [6.906, 6.99, 17.296], [7.459, 1.648, 23.599], [9.208, 9.747, 21.59], [5.912, 5.667, 16.172], [5.41, 9.633, 19.429], [9.211, 4.496, 21.589], [0.46, 1.644, 23.605], [6.481, 6.415, 19.137], [2.674, 5.161, 16.734], [9.091, 3.536, 17.206], [9.21, 5.749, 23.173], [10.137, 9.516, 14.147], [0.461, 8.333, 22.072], [2.212, 4.495, 21.594], [2.297, 2.168, 15.983], [6.831, 2.382, 15.946], [5.278, 3.752, 10.196], [0.975, 8.496, 19.761], [6.709, 10.269, 16.422], [5.628, 4.551, 13.84], [2.358, 7.086, 14.158], [3.951, 2.466, 14.719], [8.163, 6.63, 13.769], [2.515, 1.377, 17.837], [2.64, 9.273, 17.837], [3.532, 3.756, 13.094], [8.339, 8.746, 14.132], [6.024, 6.452, 14.259], [2.256, 9.4, 14.824], [4.951, 10.446, 15.466], [7.125, 8.943, 12.412], [8.929, 2.003, 14.578], [2.795, 7.181, 16.482], [5.41, 0.28, 13.097]]}, "structure_after_r2SCAN": {"cell_angstrom": [10.5, 10.5, 29.0], "elements": "O O O O Si O O Si O Si O Si O O O O O Si Si O O Si Si Si O Si O O O Si O O O Si Si O O O Si O Si O O Si O Si O O Si O O O O O Si O O O O O O Si O Si Si O O O Si O O Si O O Hf O O O O O Hf O Hf Hf O O O Hf Hf O Hf Hf O O Hf Hf O O O O O O O O O Hf O O Hf Hf O O O O O O O Hf O O O Hf Hf Hf O Hf Hf O O O Hf O O O Hf O O O Hf O Hf O Hf O Sc O O O Sc O Sc O O O O Sc Sc Sc O O O La O La", "tags": "11101010110011101010101001111111010100000111000000000001100111001111000111221212221211212222211111112212122121221211212111211122221221122111212211111111111111111111", "positions_angstrom": [[3.675, 5.222, 11.797], [7.569, 8.349, 9.684], [9.815, 1.814, 12.22], [5.884, 2.443, 5.667], [0.886, 1.667, 11.785], [0.564, 1.267, 5.582], [8.656, 10.354, 10.945], [8.22, 1.629, 8.467], [8.794, 6.11, 9.645], [4.364, 5.123, 10.368], [4.979, 0.571, 7.432], [3.121, 4.092, 7.85], [0.658, 1.024, 14.799], [1.27, 9.393, 10.147], [1.761, 7.948, 12.393], [8.508, 2.124, 5.427], [1.262, 0.079, 12.423], [9.2, 8.319, 6.044], [1.545, 8.079, 9.206], [8.0, 7.351, 5.438], [5.673, 1.036, 9.972], [5.835, 0.018, 8.685], [9.392, 5.619, 13.565], [1.862, 1.843, 8.944], [3.276, 1.653, 5.798], [4.517, 7.674, 9.229], [8.403, 2.173, 9.97], [3.241, 4.976, 9.188], [9.972, 5.492, 12.018], [2.165, 9.257, 11.551], [7.349, 1.641, 12.499], [0.67, 6.854, 9.826], [7.012, 6.582, 7.715], [9.89, 6.551, 10.777], [3.934, 6.487, 6.336], [3.036, 7.836, 9.83], [9.583, 1.3, 7.664], [5.411, 6.386, 5.642], [4.66, 1.943, 6.616], [0.157, 7.94, 5.395], [6.974, 6.236, 6.114], [3.642, 9.8, 11.714], [3.261, 1.949, 9.75], [8.448, 1.393, 11.38], [1.915, 0.639, 7.852], [9.534, 1.0, 6.06], [1.792, 3.168, 7.982], [2.84, 7.321, 5.477], [8.152, 7.243, 8.675], [7.395, 0.229, 8.279], [2.162, 9.77, 5.591], [4.149, 7.168, 7.778], [7.429, 4.682, 5.795], [3.195, 5.057, 6.562], [1.643, 8.293, 5.974], [9.35, 7.914, 11.507], [5.24, 6.496, 10.078], [9.048, 9.944, 5.793], [7.467, 2.858, 7.709], [9.087, 4.236, 14.389], [4.504, 2.166, 12.026], [8.091, 8.864, 11.114], [4.41, 3.12, 7.706], [1.981, 0.748, 6.207], [4.69, 2.257, 10.441], [0.81, 1.662, 10.159], [5.278, 9.082, 9.094], [1.746, 2.757, 12.502], [7.337, 3.072, 6.101], [9.196, 7.953, 7.647], [1.437, 8.235, 7.571], [0.857, 10.099, 14.055], [8.535, 6.26, 16.984], [8.181, 0.418, 17.529], [1.945, 0.233, 22.939], [0.192, 6.632, 23.363], [6.931, 8.074, 15.546], [1.948, 9.48, 21.355], [7.477, -0.094, 14.596], [5.446, 9.487, 21.351], [8.944, 0.234, 22.937], [5.445, 6.96, 21.552], [8.564, 0.142, 19.533], [5.445, 0.237, 22.936], [3.352, 5.622, 18.437], [5.584, 0.617, 17.972], [5.445, 1.71, 21.546], [5.201, 3.51, 15.524], [7.196, 8.074, 21.835], [7.196, 4.192, 23.308], [5.444, 5.486, 22.94], [0.196, 2.819, 21.837], [3.696, 4.191, 23.312], [2.853, 5.019, 14.583], [9.831, 4.944, 16.353], [4.011, 1.852, 18.357], [5.236, 8.479, 17.391], [7.493, 1.862, 19.692], [4.232, 7.524, 14.365], [3.735, 3.123, 19.792], [0.195, 4.189, 23.308], [8.946, 6.955, 21.542], [3.661, 8.077, 19.723], [7.198, 6.634, 23.362], [7.156, 9.074, 19.513], [7.196, 2.824, 21.834], [1.945, 6.952, 21.549], [0.071, 6.224, 14.562], [3.694, 8.072, 21.839], [7.368, 2.296, 17.739], [7.195, 9.442, 23.31], [0.194, 9.439, 23.306], [0.991, 3.628, 16.074], [1.945, 1.702, 21.548], [3.556, 3.32, 16.861], [5.71, 3.45, 18.088], [3.693, 6.632, 23.367], [4.924, 4.818, 19.345], [8.946, 1.706, 21.548], [-0.013, 0.575, 19.442], [3.657, 0.319, 19.67], [1.726, 10.171, 19.268], [3.694, 2.823, 21.837], [3.641, 8.735, 15.926], [0.777, 5.739, 17.619], [2.023, 7.249, 18.457], [1.944, 5.483, 22.941], [5.444, 4.238, 21.353], [3.694, 1.382, 23.363], [3.696, 9.441, 23.312], [6.713, 6.837, 17.209], [7.194, 1.384, 23.361], [8.942, 9.483, 21.352], [5.722, 5.532, 16.087], [5.149, 9.433, 19.228], [8.946, 4.232, 21.351], [0.195, 1.381, 23.366], [6.286, 6.152, 19.011], [2.419, 4.976, 16.568], [8.854, 3.338, 17.045], [8.945, 5.485, 22.934], [9.971, 9.354, 14.018], [0.196, 8.069, 21.834], [1.947, 4.231, 21.356], [2.122, 2.013, 15.795], [6.626, 2.174, 15.794], [5.266, 3.764, 10.185], [0.696, 8.294, 19.543], [6.509, 10.06, 16.279], [5.481, 4.396, 13.803], [2.175, 6.904, 14.019], [3.829, 2.312, 14.614], [7.986, 6.471, 13.622], [2.262, 1.174, 17.64], [2.405, 9.079, 17.658], [3.452, 3.667, 13.027], [8.184, 8.577, 14.033], [5.855, 6.308, 14.155], [2.071, 9.266, 14.708], [4.755, 10.255, 15.328], [7.018, 8.855, 12.32], [8.782, 1.837, 14.541], [2.515, 7.003, 16.299], [5.32, 0.213, 13.024]]}, "run_times": ["melt and quench of 2 cells with the learned potential PET-MAD, 64 runs (164 atoms): 1,986 to 5,424 s each on 4 vCPUs (AMD EPYC, Intel Xeon).", "r²SCAN relaxation, 128 runs (164 atoms): 110 to 802 s each on 16 vCPUs (AMD EPYC, Intel Xeon).", "HSE06 single point, 4 runs (164 atoms): 373 to 626 s each on 16 vCPUs (AMD EPYC, Intel Xeon)."]}